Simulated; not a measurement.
{"formula": "ScNi5", "space_group": "F-43m", "property": "magnetic ground state among collinear orders", "method": {"name": "r²SCAN", "program": "dft", "known_error": "On metals of V to Ni other than oxides and halides in our tests, it told rightly whether a magnet has a net moment or is an antiferromagnet in 82 of 96, made strong magnets' net moments 14% too large on average, and gave moments to 13 of 22 that have no magnetic order. Its competing phases and elements may have used any of our builds. Put on one zero, their energies agreed within 0.13 meV per atom in nine of ten, but about one magnetic run in fifty ended in another state."}, "notes": ["The moments are spins alone, and a site's is that within a sphere whose radius is about 0.4 of its atom's shortest bond.", "A label such as Ni1 counts that element's sites, in the structure's order.", "Moments that are too large can reverse the polarisation's sign, as they do in iron.", "In our tests r²SCAN made most magnetic metals' net moments too large, a few by over half. A weak moment can be several times too large, and even a large one may not be real."], "caution": "Some of these results are doubtful; see the notes after them.", "structure": {"cell": {"a": 6.636}, "sites": [["Sc", "4a", 0, 0, 0], ["Ni", "4c", 0.25, 0.25, 0.25], ["Ni", "16e", 0.6238, 0.6238, 0.6238]], "relaxed_in": "r²SCAN", "starting_structure": "a calculated one from the Alexandria database"}, "values": {"magnetic_order": "ferromagnetic", "kind_of_order_is_decided_in_this_method": true, "net_moment_μB_per_formula_unit": 2.27, "magnetisation_T": 0.36, "site_moments_μB": {"Sc": -0.13, "Ni1": 0.86, "Ni2": 0.47}, "spin_polarisation_at_fermi_level_percent": -79, "list_of_orders": [{"order": "parallel spins", "energy_meV_per_magnetic_atom": 0}, {"order": "spins opposed in 2/3 of the Ni1–Ni1 pairs at 4.69 Å (0.8 μB on only 1/5 of the Ni)", "energy_meV_per_magnetic_atom": 16.8}, {"order": "spins opposed in 1/3 of the Ni1–Ni2 pairs at 2.75 Å and half of the Ni1–Ni1 pairs at 4.69 Å (0.2 to 0.9 μB on only 4/5 of the Ni)", "energy_meV_per_magnetic_atom": 16.9}]}, "ground_state": {"method": "r²SCAN", "program": "dft", "energy_above_hull_meV_per_atom": 41}, "notes_on_the_results": {"notes": ["By their coarse meshes of k-points, the list's energies can be several meV off.", "The polarisation is averaged over about 0.1 eV, and is negative since it favours the minority spin.", "Another structure of this formula, a measured one (COD 1523295) in space group P6/mmm, lies 28 meV per atom below the crystal.", "This is the lowest state found from 11 collinear starts. The list's distances and energies, per Ni, are from rougher runs with fewer k-points, on the structure relaxed from parallel spins. With the two compared states relaxed and with the full k-points, the best other state lies 16.5 meV per Ni higher. The list leaves out the state without moments, which lies at +31."]}}